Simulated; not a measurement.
{"series": "A free film of polar orthorhombic (Pca2₁) Hf0.5Zr0.5O2 with (010) faces, 4 layers of cations thick, bare", "what_changes": "the strain", "about": "These values are gathered from the members' own records, and the series may have further members that aren't given here. A pair of members is compared in the methods that have both. The methods disagree on it if two put it in opposite orders, each by more than any stated margin, and it's otherwise too close to tell if one is within that margin. Signs are counted likewise. A percentage is null where the mean size is within the margin. Agreement between methods doesn't show that they're right.", "quantities": [{"quantity": "the mean surface energy of its two faces, in J/m²", "methods_and_checks": ["Single points, in VASP unless another code is named, on r²SCAN+rVV10 structures that the learned potential PET-MAD searched, at 0 K with static nuclei. One-shot HSE06 is HSE06's energy and levels on r²SCAN+rVV10's orbitals, without self-consistency. r²SCAN+rVV10's bare surface energies, as means over Wulff shapes, against 17 measured on oxides, nearly all by calorimetry on powders: 28% off on average (our mark is 25%), and 7 are too large in size; the changes between them are 79% off (mark 50%), and 37 of 49 go the right way. This missed our marks. The measurements disagree too: monoclinic ZrO2 has 3.45 J/m² by its heat of solution (Radha et al., 2009), and 1.93 by that of adsorbing water (Drazin and Castro, 2015). r²SCAN+rVV10's shifts of the outer atoms, against 18 from diffraction on TiO2, Al2O3, MgO and ZnO: 64% off on average (our mark is 40%), and 12 are too large in size; 16 of 18 have the right sign. This missed our marks. A search with twice the effort, from another seed, found a lower form, by over 0.02 J/m², in 0 of 40 bare films that keep their phase. The largest gain was 0.00 J/m², or 0% of their mean surface energy. The records give the forms so found, but a film with no such start may have missed as much."], "members": [{"member": "at its crystal's own lattice", "note": "A film that we count as having left this phase is 0.34 J/m² lower in r²SCAN+rVV10. Any faces with which it leaves its phase are passed over, so its faces needn't be those that it has at other thicknesses.", "r²SCAN+rVV10": 2.182, "r²SCAN": 1.944, "PBEsol": 1.788, "LDA": 2.007, "one-shot HSE06": 1.814, "HSE06": 1.81}, {"member": "with its lattice free", "note": "It isn't the lowest form, as even at the crystal's own lattice a film that we count as having left this phase lies 0.31 J/m² lower in r²SCAN+rVV10.", "r²SCAN+rVV10": 2.154, "r²SCAN": 1.909, "PBEsol": 1.761, "LDA": 1.994, "one-shot HSE06": 1.78, "HSE06": 1.776}], "agreement": {"margin": 0.02, "all methods": {"on_each_member's_sign": {"agree": 2, "disagree": 0}, "on_each_pair's_order": {"agree": 0, "disagree": 0, "too_close_to_tell": 1}}, "r²SCAN against r²SCAN+rVV10": {"on_each_member's_sign": {"agree": 2, "disagree": 0}, "on_each_pair's_order": {"agree": 1, "disagree": 0}, "mean_difference": -0.241, "mean_absolute_difference_as_percent_of_the_mean_size": 11.1, "mean_absolute_difference_in_changes_between_members_as_percent_of_their_mean_size": 25.0}, "PBEsol against r²SCAN+rVV10": {"on_each_member's_sign": {"agree": 2, "disagree": 0}, "on_each_pair's_order": {"agree": 1, "disagree": 0}, "mean_difference": -0.393, "mean_absolute_difference_as_percent_of_the_mean_size": 18.2, "mean_absolute_difference_in_changes_between_members_as_percent_of_their_mean_size": 3.6}, "LDA against r²SCAN+rVV10": {"on_each_member's_sign": {"agree": 2, "disagree": 0}, "on_each_pair's_order": {"agree": 0, "disagree": 0, "too_close_to_tell": 1}, "mean_difference": -0.167, "mean_absolute_difference_as_percent_of_the_mean_size": 7.7, "mean_absolute_difference_in_changes_between_members_as_percent_of_their_mean_size": 53.6}, "one-shot HSE06 against r²SCAN+rVV10": {"on_each_member's_sign": {"agree": 2, "disagree": 0}, "on_each_pair's_order": {"agree": 1, "disagree": 0}, "mean_difference": -0.371, "mean_absolute_difference_as_percent_of_the_mean_size": 17.1, "mean_absolute_difference_in_changes_between_members_as_percent_of_their_mean_size": 21.4}, "HSE06 against r²SCAN+rVV10": {"on_each_member's_sign": {"agree": 2, "disagree": 0}, "on_each_pair's_order": {"agree": 1, "disagree": 0}, "mean_difference": -0.375, "mean_absolute_difference_as_percent_of_the_mean_size": 17.3, "mean_absolute_difference_in_changes_between_members_as_percent_of_their_mean_size": 21.4}}}, {"quantity": "the film's energy over the compound's usual crystal, in meV per cation", "methods_and_checks": ["Single points, in VASP unless another code is named, on r²SCAN+rVV10 structures that the learned potential PET-MAD searched, at 0 K with static nuclei. One-shot HSE06 is HSE06's energy and levels on r²SCAN+rVV10's orbitals, without self-consistency. r²SCAN+rVV10's bare surface energies, as means over Wulff shapes, against 17 measured on oxides, nearly all by calorimetry on powders: 28% off on average (our mark is 25%), and 7 are too large in size; the changes between them are 79% off (mark 50%), and 37 of 49 go the right way. This missed our marks. The measurements disagree too: monoclinic ZrO2 has 3.45 J/m² by its heat of solution (Radha et al., 2009), and 1.93 by that of adsorbing water (Drazin and Castro, 2015). r²SCAN+rVV10's shifts of the outer atoms, against 18 from diffraction on TiO2, Al2O3, MgO and ZnO: 64% off on average (our mark is 40%), and 12 are too large in size; 16 of 18 have the right sign. This missed our marks. A search with twice the effort, from another seed, found a lower form, by over 0.02 J/m², in 0 of 40 bare films that keep their phase. The largest gain was 0.00 J/m², or 0% of their mean surface energy. The records give the forms so found, but a film with no such start may have missed as much."], "members": [{"member": "at its crystal's own lattice", "note": "A film that we count as having left this phase is 0.34 J/m² lower in r²SCAN+rVV10. Any faces with which it leaves its phase are passed over, so its faces needn't be those that it has at other thicknesses.", "r²SCAN+rVV10": 943.2, "r²SCAN": 860.4, "PBEsol": 796.3, "LDA": 875.0, "one-shot HSE06": 818.1, "HSE06": 816.7}, {"member": "with its lattice free", "note": "It isn't the lowest form, as even at the crystal's own lattice a film that we count as having left this phase lies 0.31 J/m² lower in r²SCAN+rVV10.", "r²SCAN+rVV10": 931.6, "r²SCAN": 846.0, "PBEsol": 785.2, "LDA": 869.8, "one-shot HSE06": 804.0, "HSE06": 802.6}], "agreement": {"margin": 4.0, "all methods": {"on_each_member's_sign": {"agree": 2, "disagree": 0}, "on_each_pair's_order": {"agree": 1, "disagree": 0}}, "r²SCAN against r²SCAN+rVV10": {"on_each_member's_sign": {"agree": 2, "disagree": 0}, "on_each_pair's_order": {"agree": 1, "disagree": 0}, "mean_difference": -84.2, "mean_absolute_difference_as_percent_of_the_mean_size": 9.0, "mean_absolute_difference_in_changes_between_members_as_percent_of_their_mean_size": 24.1}, "PBEsol against r²SCAN+rVV10": {"on_each_member's_sign": {"agree": 2, "disagree": 0}, "on_each_pair's_order": {"agree": 1, "disagree": 0}, "mean_difference": -147.0, "mean_absolute_difference_as_percent_of_the_mean_size": 15.6, "mean_absolute_difference_in_changes_between_members_as_percent_of_their_mean_size": 4.3}, "LDA against r²SCAN+rVV10": {"on_each_member's_sign": {"agree": 2, "disagree": 0}, "on_each_pair's_order": {"agree": 1, "disagree": 0}, "mean_difference": -65.0, "mean_absolute_difference_as_percent_of_the_mean_size": 6.9, "mean_absolute_difference_in_changes_between_members_as_percent_of_their_mean_size": 55.2}, "one-shot HSE06 against r²SCAN+rVV10": {"on_each_member's_sign": {"agree": 2, "disagree": 0}, "on_each_pair's_order": {"agree": 1, "disagree": 0}, "mean_difference": -126.0, "mean_absolute_difference_as_percent_of_the_mean_size": 13.5, "mean_absolute_difference_in_changes_between_members_as_percent_of_their_mean_size": 21.6}, "HSE06 against r²SCAN+rVV10": {"on_each_member's_sign": {"agree": 2, "disagree": 0}, "on_each_pair's_order": {"agree": 1, "disagree": 0}, "mean_difference": -128.0, "mean_absolute_difference_as_percent_of_the_mean_size": 13.6, "mean_absolute_difference_in_changes_between_members_as_percent_of_their_mean_size": 21.6}}}, {"quantity": "the film's gap, in eV", "methods_and_checks": ["Single points, in VASP unless another code is named, on r²SCAN+rVV10 structures that the learned potential PET-MAD searched, at 0 K with static nuclei. One-shot HSE06 is HSE06's energy and levels on r²SCAN+rVV10's orbitals, without self-consistency. The crystals' ionisation energies in HSE06, one-shot or self-consistent, against 9 from photoemission on oxides and GaN: 7% off on average (our mark is 10%), and 3 are too large in size; the changes between them are 71% off (mark 50%), and 24 of 27 go the right way. This missed our marks. A search with twice the effort, from another seed, found a lower form, by over 0.02 J/m², in 0 of 40 bare films that keep their phase. The largest gain was 0.00 J/m², or 0% of their mean surface energy. The records give the forms so found, but a film with no such start may have missed as much. One-shot gaps are wider than self-consistent ones by 10% in TiO2, 32% in CeO2, and within 5% of them in our other compounds that had both."], "members": [{"member": "at its crystal's own lattice", "note": "A film that we count as having left this phase is 0.34 J/m² lower in r²SCAN+rVV10. Any faces with which it leaves its phase are passed over, so its faces needn't be those that it has at other thicknesses.", "r²SCAN+rVV10": 4.18, "one-shot HSE06": 5.34, "HSE06": 5.24}, {"member": "with its lattice free", "note": "It isn't the lowest form, as even at the crystal's own lattice a film that we count as having left this phase lies 0.31 J/m² lower in r²SCAN+rVV10.", "r²SCAN+rVV10": 4.12, "one-shot HSE06": 5.28, "HSE06": 5.17}], "agreement": {"margin": 0.05, "all methods": {"on_each_member's_sign": {"agree": 2, "disagree": 0}, "on_each_pair's_order": {"agree": 1, "disagree": 0}}, "one-shot HSE06 against r²SCAN+rVV10": {"on_each_member's_sign": {"agree": 2, "disagree": 0}, "on_each_pair's_order": {"agree": 1, "disagree": 0}, "mean_difference": 1.16, "mean_absolute_difference_as_percent_of_the_mean_size": 28.0, "mean_absolute_difference_in_changes_between_members_as_percent_of_their_mean_size": 0.0}, "HSE06 against r²SCAN+rVV10": {"on_each_member's_sign": {"agree": 2, "disagree": 0}, "on_each_pair's_order": {"agree": 1, "disagree": 0}, "mean_difference": 1.06, "mean_absolute_difference_as_percent_of_the_mean_size": 25.4, "mean_absolute_difference_in_changes_between_members_as_percent_of_their_mean_size": 16.7}}}, {"quantity": "the crystal's ionisation energy through the film's faces, as their mean, in eV", "methods_and_checks": ["Single points, in VASP unless another code is named, on r²SCAN+rVV10 structures that the learned potential PET-MAD searched, at 0 K with static nuclei. One-shot HSE06 is HSE06's energy and levels on r²SCAN+rVV10's orbitals, without self-consistency. The crystals' ionisation energies in HSE06, one-shot or self-consistent, against 9 from photoemission on oxides and GaN: 7% off on average (our mark is 10%), and 3 are too large in size; the changes between them are 71% off (mark 50%), and 24 of 27 go the right way. This missed our marks. A search with twice the effort, from another seed, found a lower form, by over 0.02 J/m², in 0 of 40 bare films that keep their phase. The largest gain was 0.00 J/m², or 0% of their mean surface energy. The records give the forms so found, but a film with no such start may have missed as much. One-shot gaps are wider than self-consistent ones by 10% in TiO2, 32% in CeO2, and within 5% of them in our other compounds that had both."], "members": [{"member": "at its crystal's own lattice", "note": "A film that we count as having left this phase is 0.34 J/m² lower in r²SCAN+rVV10. Any faces with which it leaves its phase are passed over, so its faces needn't be those that it has at other thicknesses.", "r²SCAN+rVV10": 7.71, "one-shot HSE06": 8.46, "HSE06": 8.47}, {"member": "with its lattice free", "note": "It isn't the lowest form, as even at the crystal's own lattice a film that we count as having left this phase lies 0.31 J/m² lower in r²SCAN+rVV10.", "r²SCAN+rVV10": 7.87, "one-shot HSE06": 8.62, "HSE06": 8.64}], "agreement": {"margin": 0.05, "all methods": {"on_each_member's_sign": {"agree": 2, "disagree": 0}, "on_each_pair's_order": {"agree": 1, "disagree": 0}}, "one-shot HSE06 against r²SCAN+rVV10": {"on_each_member's_sign": {"agree": 2, "disagree": 0}, "on_each_pair's_order": {"agree": 1, "disagree": 0}, "mean_difference": 0.75, "mean_absolute_difference_as_percent_of_the_mean_size": 9.6, "mean_absolute_difference_in_changes_between_members_as_percent_of_their_mean_size": 0.0}, "HSE06 against r²SCAN+rVV10": {"on_each_member's_sign": {"agree": 2, "disagree": 0}, "on_each_pair's_order": {"agree": 1, "disagree": 0}, "mean_difference": 0.765, "mean_absolute_difference_as_percent_of_the_mean_size": 9.8, "mean_absolute_difference_in_changes_between_members_as_percent_of_their_mean_size": 6.2}}}, {"quantity": "the polar shift in the film's middle, as a percentage of the crystal's", "methods_and_checks": ["Single points, in VASP unless another code is named, on r²SCAN+rVV10 structures that the learned potential PET-MAD searched, at 0 K with static nuclei. One-shot HSE06 is HSE06's energy and levels on r²SCAN+rVV10's orbitals, without self-consistency. It hasn't been checked against measurements. A search with twice the effort, from another seed, found a lower form, by over 0.02 J/m², in 0 of 40 bare films that keep their phase. The largest gain was 0.00 J/m², or 0% of their mean surface energy. The records give the forms so found, but a film with no such start may have missed as much."], "members": [{"member": "at its crystal's own lattice", "note": "A film that we count as having left this phase is 0.34 J/m² lower in r²SCAN+rVV10. Any faces with which it leaves its phase are passed over, so its faces needn't be those that it has at other thicknesses.", "r²SCAN+rVV10": 110.0}, {"member": "with its lattice free", "note": "It isn't the lowest form, as even at the crystal's own lattice a film that we count as having left this phase lies 0.31 J/m² lower in r²SCAN+rVV10.", "r²SCAN+rVV10": 106.0}]}]}